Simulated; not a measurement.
{"formula": "AsO2", "space_group": "Pc", "property": "orbital make-up of the electronic states", "method": {"name": "r²SCAN+rVV10, with Löwdin's projections of the states", "program": "our DFT code", "known_error": "In our tests on 61 crystals, our DFT code and VASP agreed within 0.05 eV on a centre and 1 point on a share nine times in ten, but another choice of orbitals often changes a share by 10 to 60% of itself, and typically moves a centre by 0.1 eV, or by 0.3 for an early metal's d and 0.7 for a metal's p."}, "notes": ["Our DFT code projects the states on free atoms' orbitals, made orthogonal by Löwdin's method, and our own script averages over energy, so counts and shares are approximate.", "A shell's centre is the mean energy of the middle 80% of its filled states, over all its element's atoms, and its marks are the means around their 10% and 90% points. Its count includes its share of the bonds, so a formally empty shell has one too.", "What a shell has below the lowest energy that is counted, as in the 2s bands of N, O and F, is left out, so its count can be short.", "Energies are from the valence-band top, and states are counted down to −12 eV, or −17 for As 4s. A shell may have gaps between its marks, so its centre is a mean and needn't be a level. Weight in a distant band can pull a mark far out, and the centre too.", "The shares of the highest filled and the lowest empty state are means over any states that are degenerate with them. Those within 0.3 eV can differ, since a flatter band nearby can outweigh that state.", "The rest of the states lies in shells that aren't named, such as most elements' outer s, or in no orbital, as between the atoms.", "The remaining notes are on the crystal's structure and ground state.", "The gap in r²SCAN+rVV10 is typically 20 to 30% too narrow, by our tests."], "values": {"filled_shells": {"As 4s": {"electrons_per_atom": 1.0, "centre_eV": -7.67, "lower_mark_eV": -11.6, "upper_mark_eV": -0.7}, "As 4p": {"electrons_per_atom": 1.4, "centre_eV": -4.76, "lower_mark_eV": -8.2, "upper_mark_eV": -1.2}, "O 2p": {"electrons_per_atom": 4.9, "centre_eV": -3.08, "lower_mark_eV": -7.7, "upper_mark_eV": -0.8}}, "shares_within_0.3_eV_of_the_valence_band_top_percent": {"O 2p": 72, "As 4s": 14, "As 4p": 12, "the rest": 2}, "shares_within_0.3_eV_of_the_conduction_band_bottom_percent": {"As 4p": 42, "O 2p": 22, "As 4s": 20, "the rest": 16}, "shares_of_the_highest_filled_state_percent": {"O 2p": 71, "As 4s": 16, "As 4p": 11, "the rest": 2}, "shares_of_the_lowest_empty_state_percent": {"As 4p": 42, "O 2p": 22, "As 4s": 20, "the rest": 16}}, "structure": {"cell": {"a": 4.765, "b": 4.883, "c": 8.23, "beta": 119.64}, "sites": [["As", "2a", 0, 0.0832, 0], ["As", "2a", 0.4096, 0.3477, 0.4203], ["O", "2a", 0.0105, 0.3016, 0.8523], ["O", "2a", 0.066, 0.2445, 0.2018], ["O", "2a", 0.2512, 0.1987, 0.5599], ["O", "2a", 0.6165, 0.0284, 0.4163]], "relaxed_in": "r²SCAN+rVV10", "starting_structure": "a calculated one from the Alexandria database"}, "ground_state": {"method": "r²SCAN+rVV10", "program": "our DFT code", "energy_above_hull_meV_per_atom": 50, "magnetic_order": "none"}, "notes_on_the_results": {"notes": ["The remaining notes are on the crystal's structure and ground state.", "The crystal lies 50 meV per atom above another structure of this formula, a measured one (COD 9007637) in space group Pnma."]}, "run_times": {"this_property": ["Our DFT code, r²SCAN+rVV10 single point with density of states (12 atoms, 120 k-points, 1,152-point k-mesh for the density of states): 39 s on 16 vCPUs (AMD EPYC)."]}}